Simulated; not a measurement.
{"material": "amorphous SiO₂/largely crystalline HfO₂ with an oxide layer of 50% Gd and 50% La, at 10.9×10¹⁴ cations/cm²", "family": "thinner and thicker dipole layers between amorphous silica and largely crystalline hafnia", "design": {"dopant": "Gd", "codopant": "La", "share": 50, "cations": 12}, "added_cations_1e14_per_cm2": {"Gd": 5.44, "La": 5.44}, "method": "Learned potentials made this structure. NEP89 quenched the two films, and PET-MAD relaxed them, and then, with every mass set to 25 u, melted the middle of the stack at 5000 K, held it at 3200 K for 4.5 ps, cooled it to 1400 K in 9 ps and then to 100 K, and relaxed it. r²SCAN in VASP at 420 eV (PAW, Γ point, dipole correction) then relaxed it for up to 12 steps, towards 0.12 eV/Å. Atoms tagged 0 stayed where the potentials put them, and those tagged 2 moved as one body. A threshold shift is the vacuum step of a blank, which is the same stack with a layer of HfO₂, less this stack's. The learned potential is poor for open 4f shells, so it melted Y in place of Gd, and only the DFT relaxation tells the two apart. There Gd is trivalent, with its 4f electrons held in the core, so their levels are left out of the gap. Our DFT code has no PAW file of Eu, Gd or Yb with 4f in the core, so VASP calculated these cells. The undoped ones are our DFT code's. The blank's layer has as many cations as this one. What HSE06 adds to the blank is taken from a blank with eight. No cell was tested for whether bonds still join the silica to the hafnia.", "check_against_measurements": "At this dose the method failed its check. With La, Al and Y, mean shifts from the blank were 0.37 V off, where predicting no shift gives 0.29, though the three came out in the measured order. From the stack with no layer, which wasn't the check's zero, they were 0.20 V off. The measured values were interpolated or scaled from other doses, and the other elements and quantities are unchecked at this one. Measured with Gd alone, in other stacks: about −0.35 V from a cap of unknown dose, though +0.11 V without the gate's silicon overlayer (Caraveo-Frescas et al., Applied Physics Letters, 2012). Measured with La alone, in other stacks: −55 mV for each 10¹⁴/cm² (Suarez-Segovia et al., IEEE Electron Device Letters), and −0.35 V from a cap of unknown dose (Sato et al., VLSI Symposium 2008).", "limits": "There is no silicon channel, gate metal or fixed charge, and the layer was put at the interface by hand. The potentials have no explicit long-range electrostatics. PET-MAD's energies favour large dipoles more than r²SCAN's do, so it probably exaggerates differences between layers. The slab's free faces can set its gap. The melt's height is fixed by an assumed volume for each oxide, which the added thickness mostly repeats.", "note": "This is one small glass. Its step scatters from glass to glass by 0.6 to 1.2 V, depending on the layer, so only the mean of many is a prediction. A state's shares are of its weight inside VASP's PAW spheres, and another division would give other shares.", "zero_of_the_shifts": "The blank only adds HfO₂ to HfO₂, which should shift nothing, yet its vacuum step lies 0.41 ± 0.05 V from that of the stack with no layer, for an unknown cause. So the zero of these shifts is unsure by about that much, and those from the blank were mostly more negative than the measured ones.", "threshold_shift_of_all_cells_V": {"mean": -0.717, "standard_error": 0.077, "cells": 127, "mean_from_the_stack_with_no_layer": -0.307}, "r2SCAN": {"vacuum_step_hafnia_less_silica_eV": -0.476, "slab_gap_eV": 3.776, "highest_filled_state_shares": {"Si": 0.0, "O": 0.9, "Hf": 0.03, "La": 0.02, "Gd": 0.04}, "lowest_empty_state_shares": {"Si": 0.36, "O": 0.52, "Hf": 0.0, "La": 0.11, "Gd": 0.01}, "threshold_shift_V": -1.639, "largest_force_left_eV_per_angstrom": 0.11, "dopants": {"Gd": {"effective_coordination_number": 5.4, "oxygen_bond_angstrom": 2.309, "share_of_its_oxygens_on_Si": 0.33, "share_of_its_oxygens_on_Hf": 0.48}, "La": {"effective_coordination_number": 5.56, "oxygen_bond_angstrom": 2.438, "share_of_its_oxygens_on_Si": 0.5, "share_of_its_oxygens_on_Hf": 0.43}}, "Si_O_Si_bridges": 40, "oxygens_on_one_Si": 16, "O_O_bonds": 0}, "structure_from_the_learned_potentials": {"cell_angstrom": [10.5, 10.5, 31.0], "elements": "Si O Si O Si O Si Si O O O Si O Si O O O Si O O O O Si O Si O O O O Si O O O O O O Si Si Si Si Si O O O O O Si O O O O O O O O O Si O O O Si Si O O O Si O Si O O Si Si O O Hf Hf O O Hf O Hf O O O O Hf Hf O Hf O Hf O O Hf O O O O O Hf O Hf O O O O Hf O O O O Hf O O Hf O O Hf Hf O O Hf O Hf Hf O Hf O O O Hf O O O Hf O O O O O O Hf Hf O O La Gd O O O O La Gd La O Gd O O Gd O O O O O La O Gd Gd O La La O O O", "tags": "010100001111110111111101100110010010111010000111100000100001010011010010121221122121122112221112211121211111221211112211122212121221221222121222111111111111111111111111111111", "positions_angstrom": [[3.743, 9.258, 7.414], [4.178, 1.354, 10.998], [0.996, 9.025, 6.573], [2.358, 0.75, 12.87], [5.669, 6.847, 7.58], [3.729, 0.395, 7.628], [1.188, 6.043, 6.253], [9.689, 3.949, 6.022], [8.253, 10.388, 12.936], [3.948, 9.335, 12.3], [5.91, 3.47, 10.99], [8.609, 0.35, 9.158], [0.962, 8.099, 10.554], [2.995, 4.825, 11.929], [6.398, 7.084, 9.005], [10.034, 6.369, 12.075], [3.513, 3.429, 15.222], [8.463, 6.616, 12.238], [0.138, 4.353, 9.968], [9.024, 0.801, 10.656], [10.019, 2.804, 16.099], [2.029, 6.004, 11.383], [3.985, 4.706, 6.375], [10.26, 1.786, 12.685], [10.453, 4.307, 16.534], [5.349, 4.508, 5.449], [6.988, 3.467, 7.283], [7.814, 2.516, 12.38], [1.298, 4.339, 17.456], [10.188, 5.199, 8.688], [9.614, 4.097, 7.649], [9.656, 9.503, 14.966], [8.946, 6.193, 8.972], [3.477, 3.138, 6.613], [2.004, 3.741, 12.658], [4.702, 2.614, 8.695], [5.042, 4.019, 15.085], [8.265, 9.295, 14.156], [4.596, 2.793, 10.317], [4.295, 1.884, 7.31], [6.756, 3.744, 12.37], [2.595, 9.152, 6.265], [4.532, 5.652, 7.625], [8.241, 4.316, 5.316], [0.747, 9.041, 8.183], [3.36, 3.843, 10.588], [0.993, 7.116, 11.865], [8.367, 9.162, 9.024], [1.273, 7.872, 13.265], [8.18, 1.117, 6.278], [0.695, 7.567, 5.906], [9.844, 1.242, 8.288], [0.072, 10.287, 6.084], [0.232, 5.026, 5.436], [2.139, 10.378, 10.366], [2.716, 5.594, 5.85], [6.854, 4.629, 6.131], [5.634, 1.477, 6.498], [7.288, 1.22, 8.689], [5.831, 3.648, 13.67], [9.772, 1.103, 6.636], [8.809, 1.242, 12.251], [5.046, 8.304, 7.078], [3.22, 8.6, 8.807], [7.883, 7.499, 11.013], [7.966, 7.505, 9.392], [6.85, 6.189, 6.641], [1.77, 9.008, 9.491], [0.929, 5.877, 7.864], [10.278, 2.436, 5.838], [3.251, 0.138, 11.653], [7.044, 1.832, 7.193], [9.403, 1.227, 21.965], [3.007, 3.019, 23.671], [5.412, 1.266, 20.131], [1.758, 6.511, 25.257], [5.862, 4.766, 25.681], [6.648, 8.06, 18.322], [2.876, 10.193, 21.645], [0.612, 4.762, 25.684], [1.759, 3.013, 25.257], [3.994, 10.114, 20.01], [8.257, 3.013, 23.671], [6.687, 2.866, 19.713], [1.362, 9.789, 20.404], [9.67, 8.261, 24.153], [7.009, 3.014, 25.258], [4.126, 8.449, 18.057], [2.799, 3.021, 21.527], [0.614, 8.262, 25.677], [4.421, 8.265, 24.153], [5.536, 10.015, 23.868], [6.911, 4.909, 21.223], [5.378, 4.674, 19.739], [9.274, 4.909, 17.535], [0.614, 1.264, 25.68], [8.256, 6.516, 23.67], [6.893, 1.329, 21.707], [6.716, 5.164, 18.326], [5.29, 8.451, 19.892], [3.055, 4.767, 25.629], [8.064, 6.479, 21.634], [0.284, 6.51, 23.868], [4.008, 4.93, 18.164], [4.25, 4.677, 22.002], [1.776, 4.733, 21.576], [7.946, 10.056, 21.478], [9.435, 8.253, 22.005], [0.286, 3.014, 23.867], [3.005, 10.013, 23.669], [0.201, 5.191, 15.206], [9.671, 4.762, 24.154], [1.629, 1.333, 21.831], [4.619, 6.538, 20.208], [0.241, 1.223, 20.221], [1.528, 6.994, 20.45], [8.306, 1.267, 25.629], [1.757, 10.012, 25.254], [0.035, 8.304, 20.18], [4.208, 1.282, 21.977], [0.572, 0.69, 18.248], [9.671, 1.264, 24.153], [5.863, 1.264, 25.682], [7.007, 6.514, 25.256], [8.06, 3.02, 21.422], [3.056, 8.264, 25.628], [3.087, 6.358, 21.579], [3.055, 1.265, 25.622], [3.879, 8.316, 21.97], [8.303, 4.765, 25.626], [4.421, 4.765, 24.154], [9.354, 4.768, 21.983], [8.306, 8.264, 25.629], [8.255, 10.015, 23.672], [8.033, 6.614, 18.041], [5.535, 3.014, 23.869], [3.006, 6.514, 23.67], [5.864, 8.266, 25.68], [6.547, 10.103, 19.945], [0.282, 10.013, 23.867], [9.26, 10.03, 19.928], [4.423, 1.264, 24.152], [7.009, 10.014, 25.258], [5.535, 6.516, 23.866], [8.822, 7.606, 16.571], [0.998, 2.534, 10.829], [0.042, 7.317, 15.22], [5.884, 3.291, 16.247], [5.038, 5.669, 15.251], [0.332, 8.426, 18.237], [6.861, 9.307, 14.908], [1.446, 2.348, 14.502], [2.192, 9.647, 17.852], [7.685, 2.85, 17.511], [1.6, 2.753, 19.792], [3.716, 6.697, 16.775], [1.914, 7.985, 16.113], [7.674, 0.508, 17.222], [2.645, 9.388, 14.376], [4.239, 5.576, 12.573], [9.067, 6.718, 19.808], [8.244, 7.646, 13.524], [4.947, 1.073, 18.063], [7.54, 5.251, 12.396], [3.257, 2.821, 17.663], [4.158, 2.984, 19.968], [5.891, 9.798, 16.924], [9.474, 9.945, 17.288], [6.841, 8.09, 21.385], [5.401, 7.352, 13.544], [0.365, 4.754, 19.726], [2.347, 0.41, 15.926], [9.368, 2.806, 19.882], [4.397, 8.375, 15.21]]}, "structure_after_r2SCAN": {"cell_angstrom": [10.5, 10.5, 31.0], "elements": "Si O Si O Si O Si Si O O O Si O Si O O O Si O O O O Si O Si O O O O Si O O O O O O Si Si Si Si Si O O O O O Si O O O O O O O O O Si O O O Si Si O O O Si O Si O O Si Si O O Hf Hf O O Hf O Hf O O O O Hf Hf O Hf O Hf O O Hf O O O O O Hf O Hf O O O O Hf O O O O Hf O O Hf O O Hf Hf O O Hf O Hf Hf O Hf O O O Hf O O O Hf O O O O O O Hf Hf O O La Gd O O O O La Gd La O Gd O O Gd O O O O O La O Gd Gd O La La O O O", "tags": "010100001111110111111101100110010010111010000111100000100001010011010010121221122121122112221112211121211111221211112211122212121221221222121222111111111111111111111111111111", "positions_angstrom": [[3.743, 9.258, 7.414], [4.251, 1.311, 10.954], [0.996, 9.025, 6.573], [2.331, 0.793, 12.734], [5.669, 6.847, 7.58], [3.729, 0.395, 7.628], [1.188, 6.043, 6.253], [9.689, 3.949, 6.022], [8.217, 10.302, 12.854], [3.873, 9.293, 12.182], [5.924, 3.476, 10.92], [8.604, 0.328, 9.136], [0.951, 8.123, 10.54], [2.91, 4.782, 11.871], [6.398, 7.084, 9.005], [10.012, 6.261, 11.879], [3.379, 3.51, 15.02], [8.467, 6.531, 12.16], [0.156, 4.319, 9.932], [9.034, 0.758, 10.622], [9.791, 2.629, 15.827], [2.048, 6.014, 11.265], [3.985, 4.706, 6.375], [10.23, 1.699, 12.646], [10.268, 4.112, 16.282], [5.349, 4.508, 5.449], [6.988, 3.467, 7.283], [7.796, 2.44, 12.309], [1.118, 4.059, 17.192], [10.188, 5.199, 8.688], [9.614, 4.097, 7.649], [9.562, 9.397, 14.9], [8.946, 6.193, 8.972], [3.477, 3.138, 6.613], [1.843, 3.737, 12.537], [4.702, 2.614, 8.695], [4.971, 3.907, 14.966], [8.211, 9.17, 14.042], [4.602, 2.774, 10.31], [4.295, 1.884, 7.31], [6.759, 3.682, 12.311], [2.595, 9.152, 6.265], [4.532, 5.652, 7.625], [8.241, 4.316, 5.316], [0.747, 9.041, 8.183], [3.338, 3.778, 10.572], [0.951, 7.053, 11.783], [8.357, 9.148, 8.985], [1.149, 7.761, 13.212], [8.18, 1.117, 6.278], [0.695, 7.567, 5.906], [9.844, 1.242, 8.288], [0.072, 10.287, 6.084], [0.232, 5.026, 5.436], [2.133, 10.425, 10.274], [2.716, 5.594, 5.85], [6.854, 4.629, 6.131], [5.634, 1.477, 6.498], [7.288, 1.22, 8.689], [5.816, 3.536, 13.588], [9.772, 1.103, 6.636], [8.781, 1.164, 12.215], [5.046, 8.304, 7.078], [3.22, 8.6, 8.807], [7.855, 7.475, 10.991], [7.967, 7.502, 9.381], [6.85, 6.189, 6.641], [1.769, 9.012, 9.484], [0.929, 5.877, 7.864], [10.278, 2.436, 5.838], [3.254, 0.143, 11.572], [7.044, 1.832, 7.193], [9.173, 0.877, 21.678], [2.765, 2.678, 23.365], [5.173, 0.944, 19.892], [1.516, 6.17, 24.952], [5.62, 4.425, 25.376], [6.415, 7.757, 18.128], [2.622, 9.869, 21.368], [0.37, 4.421, 25.378], [1.517, 2.673, 24.952], [3.729, 9.792, 19.749], [8.014, 2.672, 23.366], [6.441, 2.539, 19.472], [1.101, 9.476, 20.14], [9.428, 7.921, 23.848], [6.766, 2.673, 24.952], [3.923, 8.093, 17.902], [2.568, 2.694, 21.245], [0.372, 7.921, 25.372], [4.179, 7.925, 23.847], [5.294, 9.674, 23.562], [6.697, 4.57, 20.997], [5.163, 4.343, 19.519], [9.105, 4.733, 17.272], [0.372, 0.923, 25.375], [8.014, 6.176, 23.365], [6.675, 0.994, 21.432], [6.554, 4.852, 18.154], [5.038, 8.127, 19.685], [2.813, 4.426, 25.324], [7.845, 6.149, 21.348], [0.042, 6.169, 23.562], [3.842, 4.66, 17.968], [4.02, 4.335, 21.713], [1.574, 4.415, 21.293], [7.714, 9.717, 21.198], [9.231, 7.912, 21.716], [0.044, 2.673, 23.562], [2.763, 9.672, 23.364], [0.072, 5.022, 14.981], [9.429, 4.421, 23.849], [1.404, 1.007, 21.568], [4.446, 6.208, 20.004], [0.013, 0.92, 19.99], [1.309, 6.687, 20.19], [8.064, 0.926, 25.323], [1.515, 9.671, 24.949], [-0.186, 7.968, 19.885], [3.972, 0.939, 21.699], [0.329, 0.427, 18.033], [9.429, 0.924, 23.848], [5.621, 0.923, 25.377], [6.765, 6.174, 24.951], [7.81, 2.698, 21.147], [2.814, 7.923, 25.322], [2.867, 6.03, 21.294], [2.813, 0.925, 25.317], [3.65, 7.994, 21.68], [8.06, 4.424, 25.32], [4.179, 4.424, 23.848], [9.134, 4.434, 21.689], [8.064, 7.924, 25.324], [8.013, 9.675, 23.366], [7.785, 6.342, 17.795], [5.293, 2.674, 23.563], [2.764, 6.174, 23.365], [5.622, 7.926, 25.375], [6.283, 9.774, 19.706], [0.04, 9.672, 23.562], [9.013, 9.674, 19.644], [4.181, 0.923, 23.846], [6.767, 9.673, 24.953], [5.293, 6.175, 23.561], [8.517, 7.41, 16.352], [0.946, 2.44, 10.773], [-0.088, 7.178, 15.226], [5.627, 2.998, 16.124], [5.152, 5.539, 15.194], [0.133, 8.086, 17.941], [6.757, 9.138, 14.693], [1.344, 2.318, 14.397], [2.063, 9.446, 17.69], [7.541, 2.63, 17.29], [1.357, 2.436, 19.555], [3.553, 6.408, 16.569], [1.856, 7.882, 15.956], [7.398, 0.349, 17.044], [2.539, 9.304, 14.237], [4.141, 5.473, 12.597], [8.842, 6.413, 19.533], [8.314, 7.544, 13.447], [4.62, 0.721, 17.855], [7.533, 5.181, 12.337], [3.133, 2.534, 17.388], [3.936, 2.654, 19.71], [5.672, 9.527, 16.73], [9.195, 9.717, 17.183], [6.644, 7.764, 21.129], [5.402, 7.25, 13.47], [0.127, 4.432, 19.488], [2.278, 0.371, 15.784], [9.122, 2.485, 19.612], [4.305, 8.249, 15.071]]}, "run_times": ["melt and quench of 2 cells with the learned potential PET-MAD, 64 runs (174 atoms): 2,532 to 4,941 s each on 4 vCPUs (AMD EPYC, Intel Xeon).", "r²SCAN relaxation in VASP, 127 runs (174 atoms): 2,236 to 8,205 s each on 16 vCPUs (AMD EPYC, Intel Xeon).", "HSE06 single point in VASP, 4 runs (174 atoms): 1,864 to 2,504 s each on 16 vCPUs (AMD EPYC, Intel Xeon)."]}